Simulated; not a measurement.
{"formula": "Ba2ZrIrO6", "space_group": "Fm-3m", "property": "relaxed structure and formation energy", "method": {"name": "r²SCAN", "program": "Our DFT code, and our DFT code for spin–orbit coupling, in r²SCAN's locally collinear form", "known_error": "On oxides and halides in our tests, it missed measured formation enthalpies by 0.07 eV per atom and volumes by 1% on average. Its competing phases and elements may have used any of our builds. Put on one zero, their energies agreed within 0.13 meV per atom in nine of ten, but about one magnetic run in fifty ended in another state."}, "notes": ["A learned potential took the relaxation's first steps, and DFT finished it. No distortion of lower symmetry was looked for, except any that an order of spins or orbitals brings, so the crystal may be unstable against one.", "The values with spin–orbit coupling rest on a further run, with no atom moved and the spins started along c. All the others leave it out. In our tests on six compounds, our DFT code and VASP differed by 0.01 eV per atom on average in the coupling's effect on the formation energy.", "The hull is built from a list of measured and predicted phases of these elements, in the same method. Most of those were relaxed by a learned potential and then loosely by DFT, which in a few left the potential's cell as it was.", "In our tests the cohesive energies of 22 transition metals missed by 0.4 eV per atom on average, and a compound carries its elements' errors in proportion.", "The states at the Fermi level are averaged over about 0.1 eV.", "Our list of phases has no other structure of this formula, so none was compared.", "Without a U, r²SCAN can turn an insulating oxide or halide with moments into a metal.", "The magnetic orders were compared without spin–orbit coupling, which is strong on Ir, and can change which is lowest.", "r²SCAN can give a metal moments that are too large, or that the real one lacks, and can choose the wrong order."], "caution": "Some of these results are doubtful; see the notes after them.", "values": {"formation_energy_eV_per_atom": -2.733, "energy_above_hull_meV_per_atom": 2, "cohesive_energy_eV_per_atom": 6.13, "band_gap_eV": 0.0, "states_at_fermi_level_per_eV_per_atom": 0.36, "unenhanced_sommerfeld_coefficient_mJ_per_K2_per_mol_of_atoms": 0.84, "density_g_per_cm3": 7.87, "volume_Å3_per_atom": 13.8, "magnetic_order": "ferromagnetic", "kind_of_order_is_decided_in_this_method": true, "net_moment_μB_per_formula_unit": 1.0, "formation_energy_with_spin_orbit_eV_per_atom": -2.753, "band_gap_with_spin_orbit_eV": 0.0, "states_at_fermi_level_with_spin_orbit_per_eV_per_atom": 0.22, "dimensions_of_bonding": 3, "is_polar": false, "nearest_neighbours_Å": {"Ir–O": 2.01, "Zr–O": 2.09, "Ba–O": 2.9}, "neighbours": {"Ba": "12 O at 2.90 Å [BaO₁₂ cuboctahedron]", "Zr": "6 O at 2.09 Å [ZrO₆ octahedron]", "Ir": "6 O at 2.01 Å [IrO₆ octahedron]", "O": "1 Ir at 2.01 Å, 1 Zr at 2.09 Å (Ir–O–Zr 180°) and 4 Ba at 2.90 Å"}, "shortest_distances_of_other_pairs_Å": {"Ba–Zr": 3.55, "Ba–Ir": 3.55}, "lowest_mixture_of_other_formulas": [{"formula": "Ba3ZrIr2O9", "space_group": "P6_3/mmc", "share_of_atoms": 0.75, "formation_energy_eV_per_atom": -2.449, "structure_is_from": "the Materials Project"}, {"formula": "BaZrO3", "space_group": "Pm-3m", "share_of_atoms": 0.25, "formation_energy_eV_per_atom": -3.596, "structure_is_from": "the Materials Project"}], "energy_above_that_mixture_meV_per_atom": 2}, "structure": {"cell": {"a": 8.203}, "sites": [["Ba", "8c", 0.25, 0.25, 0.25], ["Zr", "4a", 0, 0, 0], ["Ir", "4b", 0.5, 0.5, 0.5], ["O", "24e", 0.2545, 0, 0]], "relaxed_in": "r²SCAN", "before_relaxation": {"source": "a calculated one from the Alexandria database", "space_group": "Fm-3m", "cell": {"a": 8.298}, "sites": [["Ba", "8c", 0.25, 0.25, 0.25], ["Zr", "4a", 0, 0, 0], ["Ir", "4b", 0.5, 0.5, 0.5], ["O", "24e", 0.2547, 0, 0]]}}, "notes_on_the_results": {"notes": ["Through its 12 O, Ba shares faces with 6 Ba, 4 Zr and 4 Ir, and corners with 12 Ba. Through its 6 O, Zr shares faces with 8 Ba, and corners with 6 Ir. Through its 6 O, Ir shares faces with 8 Ba, and corners with 6 Zr.", "The formation energy is relative to bcc Ba, ω-Zr (lower in r²SCAN than its usual form), fcc Ir and O₂ molecules.", "The Ir ions lie on a symmetry axis and, by a rough count from the net moment, may have their d level partly filled. Uniform strains that split it led to no clearly lower state, but no run started from a Jahn–Teller distortion that alternates from ion to ion. So r²SCAN could have missed a gap that needs such a distortion, or an order of the orbitals or charges.", "Spin–orbit coupling takes its largest spin moment from 0.46 to 0.07 μB.", "The run with the coupling was started afresh, and also from larger moments. The starts ended within 0.1 meV per atom of each other, and the first is given.", "With spin–orbit coupling, Ir's spin density can point many ways within each atom, and r²SCAN has no unique form for that. The run with it takes the locally collinear form, which follows the spin's direction at each point. The gap and Ir's spin can depend strongly on that choice, and on the code. The projected form, which is our DFT code's default and takes only the spin along one axis, tends to give narrower gaps, and the multicollinear form wider ones. None is known to be the most accurate. We haven't tested this form's energies or densities of states against another code."]}, "run_times": {"relaxation_and_ground_state": ["The learned potential PET-MAD, first guess at the structure, which DFT may not use (10 atoms): 9 s on 4 vCPUs (Intel Xeon).", "Our DFT code, r²SCAN single point, 19 runs: from 4 s (10 atoms, 6×6×6 k-mesh, light settings) to 21 s (10 atoms, 1,024 k-points, spin-polarised) on 4 vCPUs (AMD EPYC), summing to 3.2 min.", "Our DFT code, r²SCAN single point, 3 runs (spin-polarised): from 18 s (40 atoms, 64 k-points, light settings) to 54 s (40 atoms, 256 k-points) on 16 vCPUs (AMD EPYC), summing to 1.7 min.", "Our DFT code, r²SCAN relaxation (10 atoms, 7×7×7 k-mesh, spin-polarised, 5 steps): 7 s on 16 vCPUs (AMD EPYC).", "Our DFT code, r²SCAN single point with band energies (10 atoms, 1,024 k-points, bands at 72 k-points, spin-polarised): 12 s on 16 vCPUs (AMD EPYC).", "Our DFT code, r²SCAN single point with band energies (10 atoms, 1,024 k-points, bands at 5 k-points, spin-polarised): 20 s on 4 vCPUs (AMD EPYC).", "Our DFT code, r²SCAN single point (10 atoms, 5×5×5 k-mesh, with the density of states on a finer mesh, spin-polarised): 31 s on 4 vCPUs (Intel Xeon).", "Our DFT code, r²SCAN+SOC single point, 2 runs (10 atoms, 5×5×5 k-mesh, with the density of states on a finer mesh): 2.8 to 3.5 min each on 4 vCPUs (Intel Xeon).", "Together these used 74 vCPU-minutes."]}}